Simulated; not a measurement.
{"formula": "Sr2Pt2Cd", "space_group": "Immm", "property": "optical response and colour of a metal", "method": {"name": "r²SCAN", "program": "dft", "known_error": "In our tests on 21 metals, its reflectance near 633 nm missed the measured one by 4 percentage points in the median, but by 19 to 28 in copper, TiN and AuAl₂, and in an earlier test by 38 in VN."}, "notes": ["The spectrum is that of independent particles, without local fields or spin–orbit coupling. The free electrons' damping isn't calculated, but taken as 0.1 eV. The transitions between bands are smeared by 0.1 eV, and their lifetimes, which would smooth peaks and dips, are left out.", "A reflectance is a flat surface's at normal incidence, and the colour is that of its mirror reflection in daylight. They and ε are means over polarisations. The film is free-standing and has that mean ε, and the sunlight is AM1.5G. The sphere is far smaller than the wavelength, and a value for a range is a mean over photon energy. The dip is the lowest clear local minimum from 390 to 750 nm, and its place is only rough.", "The lowest plasmon is taken as the first energy at which ε₁ rises through zero with an ε₂ under 2, or under 5 if that zero is sharp. The strongest peak of energy loss can lie far higher. Over 8 eV ε₁ often grazes zero, so the plasmon can be many eV wide, and another zero could have counted. Its energy hasn't been tested against measurement."], "values": {"unscreened_plasma_energy_of_free_electrons_eV": 4.66, "least_unscreened_plasma_energy_over_polarisations_eV": 3.69, "polarisation_of_plasmon_and_onset": "along a", "lowest_plasmon_eV": 8.63, "interband_onset_eV": null, "reflectance_percent": {"450 nm": 41, "550 nm": 43, "633 nm": 42, "650 nm": 43}, "permittivity_at_633_nm": {"ε1": -0.62, "ε2": 10}, "dip_in_reflectance": {"wavelength_nm": 600, "reflectance_percent": 40}, "interband_ε2": {"0.5 eV": 18, "0.75 eV": 26, "1 eV": 22, "1.25 eV": 13, "1.5 eV": 11, "2 eV": 10, "3 eV": 7.8, "5 eV": 5.1}, "plasmonic_quality_−ε1/ε2_at_633_nm": 0.06, "colour_CIELAB": {"L*": 71, "a*": -3, "b*": 1, "C*": 3}, "sunlight_absorbed_by_an_opaque_piece_percent": 47, "daylight_through_a_10_nm_film_percent": 38, "width_of_hyperbolic_range_eV": 0.0, "absorption_of_a_small_sphere_in_water_um2_per_um3": {"400 to 700 nm": 21, "700 to 1350 nm": 10}, "mean_interband_ε2_from_800_to_2500_nm": 19}, "structure": {"cell": {"a": 4.552, "b": 5.966, "c": 9.168}, "sites": [["Sr", "4i", 0, 0, 0.2996], ["Pt", "4g", 0, 0.2726, 0], ["Cd", "2b", 0, 0.5, 0.5]], "relaxed_in": "r²SCAN", "starting_structure": "a measured one from the Crystallography Open Database"}, "ground_state": {"method": "r²SCAN", "program": "dft", "energy_above_hull_meV_per_atom": 1, "magnetic_order": "none"}, "notes_on_the_results": {"notes": ["The free electrons' plasma energy is 4.66 eV (5.1 along a, 5.0 along b and 3.7 along c). The plasmon is given for light polarised along a, where the crystal conducts best. That polarisation's ε₁ first rises through zero at 2.04 eV, but with an ε₂ of 7.7 that is too damped to count as a plasmon. The lowest zero that is sharp, or has little loss, is the plasmon at 8.63 eV.", "Up to 8 eV, the mean ε₂ of the transitions between bands has a local peak of 27 at 0.8 eV. For light polarised along a, the ε₂ of the transitions between bands is already over 1 at 0.3 eV, the lowest energy that is looked at, so no onset is given. A clear window, in which it stays under 1 just above the plasmon, is looked for only where the plasmon lies under 5 eV.", "At 633 nm, by axis, ε is −2.1 + 7.5i along a, −2.3 + 18i along b and 2.6 + 5.6i along c. Depending on the polarisation, it reflects 45% along a, 55% along b and 26% along c, a contrast of 28 points by the unrounded values.", "The absorption of a small sphere of it in water has no strong, clear peak between 0.5 and 5 eV, but rises to 101 μm² per μm³ by 5 eV. The sphere's plasmon needs ε₁ near −3.5 and a small ε₂.", "From 1.44 eV to 4.75 eV, ε₁ is negative for one polarisation and positive for another, and that is the widest of several such stretches. But to count as hyperbolic it has to be larger in size than ε₂ in both, and no such range is 0.05 eV wide. Within that stretch it comes nearest at 3.56 eV, where ε is −0.18 + 7.7i along a, −4.9 + 6.3i along b and 5.6 + 5.0i along c."]}, "run_times": {"this_property": ["r²SCAN single point with independent-particle optics (5 atoms, 576 k-points, 56 empty bands): 17 min on 4 vCPUs (AMD EPYC)."]}}